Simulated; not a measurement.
{"formula": "BaGd2CuO5", "space_group": "Pnma", "property": "relaxed structure and ground state", "method": {"name": "revPBE", "program": "dft", "in_general": "The crystal is relaxed with density functional theory in a plane-wave PAW code, using revPBE, a GGA functional, with spin. DFT starts from a learned potential's guess (PET-MAD or PET-OMat) where that lies near the starting structure, and from the starting structure too where the guess goes far. A few collinear magnetic orders are tried wherever a moment survives, and the relaxation keeps the starting symmetry unless such an order lowers it. All this is at 0 K, for perfectly ordered crystals, without zero-point energy, spin–orbit coupling, a Hubbard U or long-range dispersion forces."}, "values": {"volume_Å3_per_atom": 14.85, "density_g_per_cm3": 7.4, "formation_energy_eV_per_atom": -2.477, "band_gap_eV": 0.8, "least_direct_gap_eV": 0.96, "magnetic_order": "antiferromagnetic", "net_spin_moment_μB_per_formula_unit": 0.0, "largest_atomic_spin_moment_μB": 6.81}, "structure": {"cell": {"a": 12.444, "b": 5.798, "c": 7.41}, "sites": [["Ba", "4c", 0.0941, 0.25, 0.0662], ["Gd", "4c", 0.2141, 0.25, 0.6098], ["Gd", "4c", 0.4268, 0.25, 0.8941], ["Cu", "4c", 0.3381, 0.25, 0.2767], ["O", "4c", 0.4032, 0.25, 0.582], ["O", "8d", 0.069, 0.5081, 0.6613], ["O", "8d", 0.2284, 0.0063, 0.3501]], "relaxed_in": "revPBE", "starting_structure": "a calculated one from the Materials Project", "before_relaxation": {"space_group": "Pnma", "cell": {"a": 12.377, "b": 5.767, "c": 7.337}, "sites": [["Ba", "4c", 0.0938, 0.25, 0.0722], ["Gd", "4c", 0.2124, 0.25, 0.6149], ["Gd", "4c", 0.4259, 0.25, 0.8962], ["Cu", "4c", 0.339, 0.25, 0.2835], ["O", "4c", 0.4001, 0.25, 0.5825], ["O", "8d", 0.0673, 0.5079, 0.6662], ["O", "8d", 0.2276, 0.0059, 0.3545]]}}, "notes_on_the_results": {"notes": ["Relaxed BaGd₂CuO₅: space group Pnma, 36 atoms in the primitive cell, 14.85 Å³ per atom, 7.40 g/cm³", "Neighbours: Ba has 11 O at 2.62 to 3.37 Å. Gd1 has 7 O at 2.36 to 2.43 Å. Gd2 has 7 O at 2.33 to 2.46 Å and 1 Cu at 3.04 Å. Cu has 5 O (2 at 2.01, 2 at 2.04 and 1 at 2.40 Å) and 2 Gd at 2.91 and 3.04 Å [CuO₅ square pyramid]. O1 has 2 Gd at 2.33 and 2.36 Å, 1 Cu at 2.40 Å and 3 Ba (1 at 2.62 and 2 at 2.90 Å). O2 and O3 have 1 Cu at 2.01 to 2.04 Å, 3 Gd at 2.35 to 2.46 Å and 2 Ba at 3.04 to 3.37 Å. The shortest Gd–Gd distance is 3.38 Å, Ba–Cu 3.39 Å, Ba–Gd 3.70 Å and Ba–Ba 3.85 Å.", "Formation energy: −2.477 eV per atom, from bcc Ba (space group Im-3m), ferromagnetic hcp Gd (space group P6_3/mmc), fcc Cu (space group Fm-3m) and O₂ molecules.", "Magnetism: antiferromagnetic, with no net moment. Cu spins are parallel out to 5.80 Å, and opposed in all of the Cu–Cu pairs at 5.97 Å and in all at 6.23 Å. Gd spins are opposed in all of the Gd1–Gd2 pairs at 3.38 Å and in none at 3.58 Å. The moments within atomic spheres, whose radii are about 0.4 of each atom's shortest bond and so grow with it, are Gd1 ±6.81, Gd2 ±6.79, Cu ±0.54, O2 ±0.09, O3 ±0.10 μB.", "This is the lowest state found from 67 collinear starts. On the structure relaxed from parallel spins, rougher runs with fewer k-points give the states these energies in meV per Gd or Cu atom, by the share of pairs that are opposed: this order (none of Cu–Cu at 5.19 Å, all at 5.97 Å, none at 7.41 Å and all of Gd1–Gd2 at 3.38 Å), −15.1; half of Cu–Cu at 5.19 Å, half at 5.97 Å, all at 7.41 Å and all of Gd1–Gd2 at 3.38 Å, −14.4; half of Cu–Cu at 5.19 Å, half at 5.97 Å, none at 7.41 Å and all of Gd1–Gd2 at 3.38 Å, −14.2; all of Cu–Cu at 5.19 Å, none at 5.97 Å, none at 7.41 Å and all of Gd1–Gd2 at 3.38 Å, −12.5; Cu opposed to Gd, −10.9; parallel, 0. With the full k-points, and relaxed only where that promised a gain, this state lies 15.1 meV per Gd or Cu atom below parallel spins. Relaxing this order promised next to no gain, so its structure is the one to which the parallel start relaxed. In the rougher runs, another order has nearly this one's energy, and a gap in revPBE that is about 0.3 eV narrower. The list leaves out further states, from −13.8 up.", "Band gap (revPBE): 0.80 eV, indirect, from the zone-boundary point k = (0.5, 0, 0.5) to the zone-boundary point k = (0.5, 0.5, 0.5). The least direct gap is 0.96 eV, at the zone-boundary point k = (0.5, 0, 0). Here k is in the reciprocal axes of the conventional cell."]}, "run_times": {"this_calculation": ["The learned potential PET-OMat, first guess at the structure, which DFT may not use (36 atoms): 17 s on 4 vCPUs (AMD EPYC).", "revPBE single point, 19 runs (36 atoms, spin-polarised): from 29 s to 2.6 min (both of those: 24 k-points, light settings) on 4 vCPUs, summing to 23 min.", "revPBE single point, 54 runs (spin-polarised): from 11 s (36 atoms, 24 k-points, light settings) to 75 s (72 atoms, 16 k-points, light settings) on 16 vCPUs, summing to 26 min.", "revPBE relaxation (36 atoms, 40 k-points, spin-polarised, 6 steps): 79 s on 16 vCPUs (Intel Xeon).", "revPBE single point with band energies, 2 runs (36 atoms, 105 k-points, spin-polarised): 89 s (bands at 29 k-points) and 1.8 min (bands at 80 k-points) on 16 vCPUs (AMD EPYC).", "Together these used 9.8 vCPU-hours."]}}